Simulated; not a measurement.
{"formula": "CuAlO2", "space_group": "P6_3/mmc", "property": "vacancy", "of": {"defect": "Cu vacancy", "charge": 0}, "method": {"name": "r²SCAN supercell, relaxed in a fixed cell", "program": "dft", "known_error": "In 25 pure metals the vacancy's energy was 0.3 eV from the measured one on average and up to 1.1 eV off, and five vacancies other than O's in compounds with a gap were 0.2 to 1.1 eV too low; no alloy or metallic compound was checked, and of magnetic compounds only two oxides, whose O vacancies were 0.3 and 0.9 eV too high."}, "notes": ["It is in a supercell of 128 atoms that repeats every 11.3 Å.", "In the compound the chemical potential of Cu is at most its element's, and wherever it is lower, the vacancy costs less by as much.", "Only the neutral defect was calculated, though in a crystal with a gap a charged one may cost less.", "The remaining notes are on the crystal's structure and ground state.", "r²SCAN puts Cu's and Ag's filled d levels too high, so such a compound's gap is typically 0.8 to 1.5 eV too narrow, and can close."], "values": {"formation_energy_with_its_atom_put_in_its_element_eV": 1.13, "the_same_with_no_atom_moved_eV": 1.5, "element_as": "fcc Cu (space group Fm-3m)", "change_of_net_moment_muB": 1.0}, "structure": {"cell": {"a": 2.845, "c": 11.295}, "sites": [["Cu", "2c", "1/3", "2/3", 0.25], ["Al", "2a", 0, 0, 0], ["O", "4f", "1/3", "2/3", 0.0853]], "relaxed_in": "r²SCAN", "starting_structure": "a measured one from the Crystallography Open Database"}, "ground_state": {"method": "r²SCAN", "program": "dft", "energy_above_hull_meV_per_atom": 0, "magnetic_order": "none"}, "notes_on_the_results": {"notes": ["Relaxing moves the nearest atoms: 2 O by 0.04 Å outwards on average.", "The crystal's gap in r²SCAN is 2.26 eV, and the vacancy leaves 1.0 empty states about 0.1 eV above the valence band.", "A learned potential (PET-OMat) gave DFT its first guess, and found no other low minimum by pushing the atoms around this vacancy."]}, "run_times": {"this_property": ["The learned potential PET-OMat, relaxations of a supercell with a vacancy (127 atoms, 1 defect position): 1.8 min on 16 vCPUs (AMD EPYC).", "r²SCAN relaxation in a fixed cell, 3 runs (2×2×2 k-mesh): from 38 s (127 atoms, 5 steps) to 67 s (127 atoms, spin-polarised, 2 steps) on 16 vCPUs (AMD EPYC), summing to 2.5 min.", "r²SCAN single point, 4 runs (127 atoms, spin-polarised): from 75 s (2×2×2 k-mesh) to 3.2 min (3×3×3 k-mesh) on 16 vCPUs (AMD EPYC), summing to 7.4 min.", "r²SCAN single point, 2 runs (8 atoms): 3 s (128 k-points) and 4 s (432 k-points) on 4 vCPUs.", "Together these used 3.1 vCPU-hours.", "Its runs, timed or not, include those on the perfect crystal, but not any shared ones behind its element's energy."]}}